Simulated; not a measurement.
{"step": "CH3C(O)O* → CH3CO* + O*", "face": "Ir(211)", "about": "Part of a network of reactions for the thermal atomic layer deposition of Ir on itself. The slab was cut from the crystal at rev-vdW-DF2's lattice (a = 3.859 Å), and is 8.5 Å thick, with its lowest 50% of atoms held. It has (111) terraces three atoms wide, between (100) steps. In rev-vdW-DF2's tests of this slab with Cl, CO and an adatom, a finer k-mesh than the energies' moved an energy of adsorption by up to 0.008 eV (0.4%), a wider cell (where the site was the same) by 0.009 eV (0.5%), and more held layers by 0.02 eV (1.2%), where the percentages are of those energies' mean size.", "method": "Plane-wave PAW DFT in our DFT code. rev-vdW-DF2 made the structures and vibrations, from starts that learned potentials proposed, and r²SCAN+rVV10, optB88-vdW and RPBE are single points on those structures. optB88-vdW is close kin to rev-vdW-DF2, so their agreement shows little, and RPBE has no dispersion, so it binds large fragments too weakly. A star marks what is adsorbed. Each fragment is alone in its cell on a clean face, where a film that grows is crowded and rough. Energies are electronic, with no zero-point energy unless they say so. The slab is Ir72, with its lowest 36 atoms held, in a cell of 1.09 nm² by 25 Å, with a dipole correction. Its k-mesh is 2×2 shifted for structures and 3×3 shifted for energies, which are extrapolated from a Gaussian smearing of 0.2 eV. Each energy had a search for lower electronic states. rev-vdW-DF2's also tested for a magnet, and the other methods have spin only where it found one. Wavenumbers are with the slab held still, so by the reduced mass the stretch of a bond to one of its atoms is too low, by up to about half where that atom is much the lighter. Reactants and products are each at their lowest found, and apart, from runs that aren't among those timed here. Atoms count as bonded within 1.22 times the sum of their covalent radii plus 0.1 Å, and hollows of different stacking aren't told apart.", "search": "The learned potential PET-MAD began 18 scans and 40 guesses with the bonds half made, and refined the lowest, which it also tried at 24 other places. Another learned potential climbed from 32 copies of the lowest tops. DFT tried 1 of the lowest paths, and a lower one may exist. Moves between sites and conformers are taken to be faster than the step. One calculator jumped between all these structures, which is the likely cause of any warning on its trajectory's energy.", "known_errors": ["Against 15 barriers of small molecules on Ru, Rh, Ir and NiAl, derived from measurements (three are those of functionals that match molecular beams, one of them RPBE), the mean absolute error was 0.41 eV (46% of the mean size) in rev-vdW-DF2, 0.50 (55%) in r²SCAN+rVV10, 0.35 (39%) in optB88-vdW and 0.16 (18%) in RPBE. On average rev-vdW-DF2 put the 7 from the gas 0.56 eV (77%) too low, the 5 splittings on the surface 0.29 eV (31%) too low and the 3 recombinations 0.28 eV (22%) too high. In rev-vdW-DF2, 29 differences between them of over 0.2 eV (0.87 on average) were 58% off, and 86% had the right sign. So rev-vdW-DF2 missed our pass mark (0.2 eV and 25%, with differences under 50% off and 85% right in sign). RPBE met it. Trends between faces are barely tested. No measured case had a halogen, a precursor or a large ligand, or was on Mo or a silicide.", "A random 162 steps were searched again on PET-MAD alone, about three times as hard and from another seed. In rev-vdW-DF2 its top was over 0.1 eV lower (about 14% of a typical barrier) in 24, and that much higher in 11. Only 10 of the lower ones were converged saddles that lead to the products, and those were at most 0.5 eV lower.", "As a test of the program alone, VASP made r²SCAN+rVV10 single points on the same structures for 1099 steps of smaller fragments without spin. Its barriers differed from our DFT code's by a mean 0.004 eV (0.6% of their mean size), and by at most 0.03."], "outcome": "The top is a saddle that was converged on DFT's forces, with a negative curvature along its mode. DFT relaxations from its two sides gave the structures before and after it. Those could stop at 0.05 eV/Å, so either may be a shelf and no true minimum.", "top_above_the_reactants_eV": {"rev-vdW-DF2": 1.27, "r²SCAN+rVV10": 1.31, "optB88-vdW": 1.29, "RPBE": 1.57, "range": "0.30 eV, 22% of their mean size (0.04 eV without RPBE)"}, "reaction_energy_eV": {"rev-vdW-DF2": -0.07, "r²SCAN+rVV10": -0.07, "optB88-vdW": -0.06, "RPBE": 0.04, "range": "0.11 eV, of values near zero (0.01 eV without RPBE)", "signs": "differ, but only by RPBE's"}, "rates": {"about": "By transition-state theory, at kT/h over the highest in free energy of the top and the two sides, with no tunnelling, diffusion or count of equivalent paths. Where two fragments meet, a constant is per site, and is to be multiplied by both coverages. The adsorbate's atoms vibrate harmonically on a rigid slab, with imaginary modes and those under 50 cm⁻¹ raised to that, which understates the entropy of what is loosely bound.", "°C": [200, 300, 400], "forward": {"rev-vdW-DF2_zero_point_change_to_the_top_eV": -0.07, "rev-vdW-DF2_prefactor_over_the_top_at_300_°C_per_s": "4.6e+11", "log10_rate_constant_per_s": {"rev-vdW-DF2": [-1.2, 1.1, 2.7], "r²SCAN+rVV10": [-1.7, 0.7, 2.3], "optB88-vdW": [-1.4, 0.9, 2.5], "RPBE": [-4.4, -1.6, 0.4], "range": [3.2, 2.7, 2.3], "range_without_RPBE": [0.5, 0.4, 0.4]}}, "backward": {"rev-vdW-DF2_zero_point_change_to_the_top_eV": 0.01, "rev-vdW-DF2_prefactor_over_the_top_at_300_°C_per_s": "7.5e+11", "log10_rate_constant_per_s": {"rev-vdW-DF2": [-2.4, 0.1, 1.9], "r²SCAN+rVV10": [-2.9, -0.3, 1.5], "optB88-vdW": [-2.6, -0.1, 1.7], "RPBE": [-4.4, -1.6, 0.4], "range": [2.0, 1.7, 1.5], "range_without_RPBE": [0.5, 0.4, 0.4]}}}, "in_rev-vdW-DF2": {"apart": {"CH3C(O)O*": "O to 1 Ir (×2)", "CH3CO*": "C to 1 Ir; O to 1 Ir", "O*": "O to 2 Ir"}, "along_the_path": {"before": {"eV_against_the_top_on_the_structures_mesh": -0.72, "parting_C5–O7_Å": 1.28, "bonded": "O to 1 Ir (×2)"}, "top": {"eV_against_the_top_on_the_structures_mesh": 0.0, "parting_C5–O7_Å": 1.83, "bonded": "C to 1 Ir; O to 1 Ir; O to 2 Ir"}, "after": {"eV_against_the_top_on_the_structures_mesh": -0.25, "parting_C5–O7_Å": 2.52, "bonded": "C to 1 Ir; O to 1 Ir; O to 2 Ir"}}, "at_the_top": {"bonds_to_the_slab_Å": {"C5–Ir(s)": [2.06], "O6–Ir(s)": [2.13], "O7–Ir(s)": [1.95, 2.09]}, "own_bonds_Å": {"C1–H2": 1.1, "C1–H3": 1.1, "C1–H4": 1.09, "C1–C5": 1.5, "C5–O6": 1.27}, "bader_charge_e": -0.83, "bader_charges_e": {"C1": 0.05, "H2": 0.04, "H3": 0.04, "H4": 0.05, "C5": 0.79, "O6": -1.04, "O7": -0.76}, "work_function_eV": {"clean": 5.53, "with_it": 5.16}, "d_band_centre_of_the_bonded_atoms_when_clean_eV": -2.03, "largest_move_of_a_slab_atom_Å": 0.18, "wavenumbers_cm-1": "321i 115 152 179 188 287 345 360 462 531 600 941 986 1080 1338 1364 1413 1419 2947 3013 3063", "structure_Å": "C1 0.00 0.00 3.10; H2 -0.79 0.17 3.84; H3 0.33 -1.05 3.16; H4 0.86 0.65 3.29; C5 -0.55 0.22 1.72; O6 -1.71 -0.19 1.43; O7 -0.41 2.03 1.46; Ir(s) 0.62 0.79 0.12; Ir(s) -1.87 0.04 -0.68; Ir(s) -1.60 2.74 0.09"}}, "run_times": ["a search for a fragment's poses with the learned potential PET-MAD (79 atoms): 652 s on 16 vCPUs (Intel Xeon).", "a search for a step's saddles with the learned potential PET-MAD (79 atoms): 1,439 s on 16 vCPUs (AMD EPYC).", "rev-vdW-DF2 search for a saddle and its ends in our DFT code, with the learned potential PET-MAD choosing the steps (79 atoms): 1,884 s on 16 vCPUs (Intel Xeon).", "rev-vdW-DF2 relaxation of a slab in our DFT code (72 atoms): 37 s on 16 vCPUs (AMD EPYC).", "rev-vdW-DF2 single point on a slab in our DFT code, with a search for lower electronic states, 3 runs (72 to 79 atoms): 23 to 1,442 s each on 16 vCPUs (AMD EPYC, Intel Xeon).", "r²SCAN+rVV10 single point on a slab in our DFT code, with a search for lower electronic states, 2 runs (72 to 79 atoms): 120 to 178 s each on 16 vCPUs (AMD EPYC).", "optB88-vdW single point on a slab in our DFT code, with a search for lower electronic states, 2 runs (72 to 79 atoms): 48 to 183 s each on 16 vCPUs (AMD EPYC, Intel Xeon).", "RPBE single point on a slab in our DFT code, with a search for lower electronic states, 2 runs (72 to 79 atoms): 37 to 66 s each on 16 vCPUs (AMD EPYC, Intel Xeon).", "searches for saddles and their ends with a learned potential, and not DFT (79 atoms): 12 s on one shared H100.", "rev-vdW-DF2 force constants of an adsorbate by finite differences in our DFT code, 2 runs (79 atoms): 444 to 1,795 s each on 16 vCPUs (AMD EPYC)."]}